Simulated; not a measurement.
{"formula": "NiPd(NH3)4(C2O4)2·4H2O", "space_group": "I222", "property": "effective masses", "method": {"name": "r²SCAN+U+rVV10 without spin–orbit coupling or phonons, as the bare bands' conductivity masses, averaged over each edge's carriers at 300 K", "program": "The DFT code and BoltzTraP2 26.3.1"}, "notes": ["A carrier's mass is the harmonic mean over directions.", "The distance to the next band is the least at one k-point, among the states within 0.1 eV of the edge.", "A density-of-states mass is that of one band with both spins which would hold as many carriers.", "The moments are held in their order, which a real crystal may have lost at 300 K. Another order, even of nearly the same energy, can halve or double a heavy mass.", "Values are capped at 50 mₑ. A heavier mass is only rough, and the interpolation's noise can make it far too light.", "These masses can depend strongly on the U, and with the same U two codes differed by a quarter in one of our tests. Real carriers in such a crystal may hop as small polarons, which are left out.", "Coordinates of k are in the reciprocal axes of the conventional cell.", "The remaining notes are on the crystal's structure and ground state.", "In our tests on oxides of divalent Mn or Ni, the gap in r²SCAN with a U was mostly too narrow, by up to 1.8 eV.", "r²SCAN+U+rVV10 can choose the wrong magnetic order, or give one to a crystal that really has none."], "caution": "Some of these results are doubtful; see the notes after them.", "values": {"electron_mass_mₑ": 14, "electron_masses_by_direction_mₑ": {"along a": 10, "along c": 15, "along b": 20}, "electron_density_of_states_mass_mₑ": 14, "effective_density_of_conduction_states_at_300_K_per_cm3": 1.4e+21, "conduction_bottom_at": "Γ", "distance_to_the_next_conduction_band_of_its_spin_eV": 0.01, "distance_to_the_conduction_bottom_of_the_other_spin_eV": 0.0, "hole_mass_mₑ": 12, "hole_masses_by_direction_mₑ": {"along a": 4.6, "along b": 38, "along c": "over 50"}, "hole_density_of_states_mass_mₑ": 9.8, "effective_density_of_valence_states_at_300_K_per_cm3": 7.7e+20, "valence_top_at": "zone-boundary point k = (0.5, 0.5, 0.5)", "distance_to_the_next_valence_band_of_its_spin_eV": 0.0, "distance_to_the_valence_top_of_the_other_spin_eV": 0.02}, "structure": {"cell": {"a": 7.108, "b": 7.07, "c": 14.952}, "sites": [["N", "8k", 0.002, 0.2084, 0.5954], ["H", "8k", 0.001, 0.3605, 0.9454], ["H", "8k", 0.0121, 0.1496, 0.6576], ["H", "8k", 0.1102, 0.4969, 0.1885], ["H", "8k", 0.1166, 0.2905, 0.4059], ["H", "8k", 0.1142, 0.2978, 0.5885], ["Ni", "2a", 0, 0, 0], ["Pd", "2c", 0, 0, 0.5], ["C", "8k", 0.1096, 0.0034, 0.8205], ["O", "4g", 0, 0.2838, 0], ["O", "4j", 0, 0.5, 0.1487], ["O", "8k", 0.1882, 0.0098, 0.7466], ["O", "8k", 0.1891, 0.0023, 0.8966]], "relaxed_in": "r²SCAN+U+rVV10 (U = 2.4 eV on Ni)", "starting_structure": "a calculated one from the Materials Project"}, "ground_state": {"method": "r²SCAN+U+rVV10", "program": "dft", "energy_above_hull_meV_per_atom": 50, "magnetic_order": "ferromagnetic", "kind_of_order_is_decided_in_this_method": false}, "notes_on_the_results": {"notes": ["Holes, whose edge lies at the zone-boundary point k = (0.5, 0.5, 0.5): 4.63 mₑ along a, 37.8 along b and 650 along c, with a harmonic mean of 12.3. Their density-of-states mass, that of one band with both spins which would hold as many carriers as all their valleys do, is 9.82 mₑ. At the edge's own wavevector, the next band of its spin lies 0.35 eV lower. Among the states within 0.1 eV of the edge, that vertical distance falls to zero. The other spin's edge lies about 0.02 eV lower.", "HSE06 puts the conduction bottom at zone-boundary point k = (0, 0.5, 0.5), so the electrons' masses may differ from these.", "HSE06 puts the valence top at Γ, so the holes' masses may differ from these.", "The remaining notes are on the crystal's structure and ground state.", "The magnetic order is undecided, since the lowest states are too close to rank with confidence. The spins lie 7.1 Å or more apart and hardly couple, so they would be paramagnetic at all but the lowest temperatures."], "on_the_method": {"known_error": "We have no test on magnets or on crystals of molecules or on bands as narrow as its electrons' and holes', whose masses depend strongly on the functional and the U, and whose real carriers often hop as small polarons."}}, "run_times": {"this_property": ["r²SCAN+U+rVV10 single point with band energies, 6 runs (42 atoms, 128 k-points, spin-polarised): from 29 s (bands at 2 k-points) to 3.3 min (bands at 320 k-points) on 16 vCPUs (AMD EPYC), summing to 10 min.", "BoltzTraP2, band interpolation and Boltzmann transport (42 atoms, 13 bands, 217 irreducible k-points): 6 s on 4 vCPUs (Intel Xeon).", "Together these used 2.7 vCPU-hours."]}}